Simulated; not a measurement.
{"material": "amorphous Fe₆₂B₂₈Si₁₀", "nominal_atomic_percent": {"B": 28.0, "Fe": 62.0, "Si": 10.0}, "how_its_cells_were_made": "The learned potential PET-OMat-S 1.0 cooled 4 melts of about 100 atoms (starting temperature 2200 to 2400 K) at 61 to 67 K/ps, with its pressure corrected to DFT's, to 45% of their starting temperature, and then to 300 K in a few ps. VASP, in r²SCAN at one k-point, with collinear spin from a ferromagnetic start, then relaxed each glass's atoms and volume at 0 K. So fast a quench leaves more disorder than a real glass has, and the composition may really crystallise or unmix.", "cell": "Number 3 of 4. One cell's values scatter about the glass's.", "atoms_in_the_cell": {"B": 28, "Fe": 62, "Si": 10}, "structure": {"method": "A learned potential's quench, relaxed in r²SCAN by VASP.", "cubic_cell_side_angstrom": 9.989, "positions_angstrom": {"B": [[4.48, 8.41, 6.52], [7.58, 6.63, 0.28], [2.98, 1.13, 7.45], [3.94, 6.04, 3.52], [2.14, 8.92, 8.92], [4.86, 1.32, 5.15], [6.26, 6.1, 1.35], [8.68, 2.21, 8.23], [7.88, 6.54, 3.67], [4.13, 3.9, 0.52], [0.32, 2.24, 7.98], [7.52, 1.59, 7.08], [6.4, 9.36, 3.19], [6.02, 9.46, 9.12], [6.4, 3.68, 3.76], [8.96, 8.91, 1.3], [5.17, 3.26, 7.73], [1.45, 0.26, 1.84], [5.02, 0.86, 9.54], [6.48, 7.63, 4.02], [1.8, 9.61, 7.28], [4.07, 8.29, 1.08], [1.15, 2.77, 9.52], [1.09, 7.69, 3.99], [1.52, 6.57, 1.2], [1.49, 3.76, 2.6], [9.97, 4.69, 5.42], [0.49, 5.22, 1.71]], "Fe": [[7.29, 3.59, 7.88], [9.88, 3.32, 1.22], [9.21, 2.8, 6.0], [3.06, 7.82, 4.62], [7.76, 4.66, 4.9], [4.89, 6.68, 5.35], [9.58, 4.09, 8.89], [7.28, 1.02, 9.08], [6.05, 5.68, 3.3], [2.86, 7.24, 9.68], [8.1, 8.7, 9.44], [5.44, 9.18, 4.98], [6.29, 2.86, 5.78], [7.92, 0.48, 2.31], [5.71, 7.61, 9.97], [7.57, 6.57, 8.23], [5.88, 1.7, 3.35], [2.35, 8.16, 2.26], [5.91, 3.92, 1.75], [0.8, 8.64, 0.52], [1.5, 0.83, 8.87], [4.08, 9.94, 3.02], [1.77, 3.8, 4.9], [2.69, 7.68, 7.13], [5.66, 2.76, 9.62], [7.14, 0.78, 5.21], [3.39, 2.32, 9.1], [9.58, 0.96, 0.51], [9.5, 6.66, 4.82], [3.36, 0.05, 5.83], [0.47, 7.99, 8.23], [7.16, 6.79, 5.82], [7.39, 7.82, 2.03], [3.1, 9.97, 0.58], [9.72, 6.33, 9.95], [9.34, 0.36, 7.53], [6.13, 5.1, 9.5], [2.09, 2.15, 1.3], [9.71, 7.05, 2.45], [3.9, 4.75, 8.61], [3.51, 4.03, 2.56], [3.7, 2.73, 6.34], [1.76, 3.6, 7.53], [8.16, 5.17, 1.73], [6.53, 8.86, 7.21], [0.52, 1.86, 3.16], [4.06, 9.36, 8.37], [2.02, 4.58, 0.35], [3.1, 2.05, 3.93], [5.39, 1.15, 7.36], [1.31, 6.17, 6.03], [1.32, 1.48, 6.11], [8.15, 8.71, 4.52], [4.95, 7.73, 2.76], [4.96, 6.88, 7.85], [1.89, 5.83, 3.29], [4.1, 5.97, 1.27], [4.61, 4.22, 4.62], [0.77, 8.8, 5.7], [9.72, 4.39, 3.49], [5.73, 9.78, 1.18], [0.01, 9.34, 2.96]], "Si": [[9.1, 5.43, 7.03], [9.46, 0.62, 4.88], [1.49, 5.79, 8.33], [8.16, 2.59, 3.6], [7.82, 3.04, 0.27], [4.42, 1.89, 1.49], [5.86, 5.02, 6.77], [1.91, 9.97, 4.04], [3.3, 5.2, 6.34], [8.76, 8.11, 6.77]]}}, "density": {"method": "The volume that VASP's r²SCAN gave after the learned potential's quench.", "known_error": "Against 31 measured amorphous metals it was 3% high on average, and its root-mean-square error in a change was 9%.", "g_per_cm3": 6.74}}